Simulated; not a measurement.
{"material": "amorphous SiO₂/largely crystalline HfO₂ with an oxide layer of 50% Nb and 50% Tb", "family": "dipole layers between amorphous silica and largely crystalline hafnia", "design": {"dopant": "Nb", "codopant": "Tb", "share": 50}, "added_cations_1e14_per_cm2": {"Nb": 3.63, "Tb": 3.63}, "method": "Learned potentials made this structure. NEP89 quenched the two films, and PET-MAD relaxed them, and then, with every mass set to 25 u, melted the middle of the stack at 5000 K, held it at 3200 K for 4.5 ps, cooled it to 1400 K in 9 ps and then to 100 K, and relaxed it. r²SCAN in our DFT code at 500 eV (PAW, Γ point, dipole correction) then relaxed it for up to 12 steps, towards 0.12 eV/Å. Atoms tagged 0 stayed where the potentials put them, and those tagged 2 moved as one body. The undoped stacks' and crystalline oxides' values were calculated beforehand in our DFT code, with the same PAW files. A threshold shift is the vacuum step of a blank, which is the same stack with a layer of HfO₂, less this stack's. The learned potential is poor for open 4f shells, so it melted Y in place of Tb, and only the DFT relaxation tells the two apart. There Tb is trivalent, with its 4f electrons held in the core, so their levels are left out of the gap.", "check_against_measurements": "This method missed its check: for six elements, differences between mean shifts were 0.32 V off, where 0.25 was allowed and predicting no change gives 0.44. That supports a large change's direction, and not its size. The other quantities are unchecked. No measured shift was compared for Nb. No measured shift was compared for Tb.", "limits": "There is no silicon channel, gate metal or fixed charge, and the layer was put at the interface by hand. The potentials have no explicit long-range electrostatics. PET-MAD's energies favour large dipoles more than r²SCAN's do, so it probably exaggerates differences between layers. The slab's free faces can set its gap. The melt's height is fixed by an assumed volume for each oxide, which the added thickness mostly repeats.", "note": "This is one small glass. Its step scatters from glass to glass by 0.6 to 1.2 V, depending on the layer, so only the mean of many is a prediction. A state's shares are as our DFT code divides it among the atoms, and another division would give other shares.", "caution": "Some of these results are doubtful; see the notes after them.", "zero_of_the_shifts": "The blank only adds HfO₂ to HfO₂, which should shift nothing, yet its vacuum step lies 0.26 ± 0.05 V from that of the stack with no layer, for an unknown cause. So the zero of these shifts is unsure by about that much, and those from the blank were mostly more negative than the measured ones. This layer's mean shift is negative from the blank and positive from the stack with no layer, so the calculation doesn't show which way it moves a threshold.", "threshold_shift_of_all_cells_V": {"mean": -0.138, "standard_error": 0.072, "cells": 128, "mean_from_the_stack_with_no_layer": 0.127}, "r2SCAN": {"vacuum_step_hafnia_less_silica_eV": -0.489, "slab_gap_eV": 3.474, "highest_filled_state_shares": {"Si": 0.0, "O": 0.94, "Hf": 0.03, "Tb": 0.02, "Nb": 0.01}, "lowest_empty_state_shares": {"Si": 0.01, "O": 0.33, "Hf": 0.03, "Tb": 0.01, "Nb": 0.62}, "threshold_shift_V": -1.305, "largest_force_left_eV_per_angstrom": 0.108, "dopants": {"Nb": {"effective_coordination_number": 4.5, "oxygen_bond_angstrom": 1.913, "share_of_its_oxygens_on_Si": 0.18, "share_of_its_oxygens_on_Hf": 0.41}, "Tb": {"effective_coordination_number": 5.3, "oxygen_bond_angstrom": 2.249, "share_of_its_oxygens_on_Si": 0.32, "share_of_its_oxygens_on_Hf": 0.47}}, "Si_O_Si_bridges": 43, "oxygens_on_one_Si": 9, "O_O_bonds": 0}, "structure_from_the_learned_potentials": {"cell_angstrom": [10.5, 10.5, 30.0], "elements": "Si O O Si O O Si O O O O O O O O O O O Si Si O Si O O O O Si Si O O Si O O Si Si O Si O Si Si O O O O Si Si O O O O O O O Si Si O O O Si Si Si O O Si O O O Si O O O Si O O O O Hf O O O O Hf O O O O Hf O O O O O O Hf O Hf O O Hf O O O O Hf Hf Hf Hf Hf O Hf Hf Hf Hf O Hf Hf Hf O Hf O O O O Hf O Hf O O O O O O O O O O Hf O O Hf O Hf O O Tb O O Nb O O O Tb Tb O Nb O O O O O O O O O Tb Nb Nb O", "tags": "001001101000110110010000100110111011001001111000011011011100100101110101111211211112112222121222212212221121211121221122111221112212122211222112111111111111111111111111", "positions_angstrom": [[9.808, 4.388, 6.281], [6.827, 3.411, 8.075], [9.757, 6.379, 12.001], [0.954, 9.727, 6.728], [6.502, 7.398, 5.732], [4.948, 6.774, 10.123], [2.85, 4.428, 9.355], [2.878, 5.903, 8.637], [8.51, 7.518, 10.047], [0.759, 0.532, 5.743], [5.803, 4.938, 6.284], [9.678, 7.114, 7.736], [2.168, 5.431, 13.616], [4.576, 0.903, 11.766], [9.866, 4.404, 7.896], [3.037, 8.352, 9.419], [7.808, 2.221, 15.463], [4.779, 7.23, 7.57], [6.358, 0.833, 6.716], [8.892, 0.138, 11.466], [8.28, 4.0, 5.887], [10.03, 7.358, 6.173], [0.396, 3.266, 5.788], [7.738, 0.859, 7.615], [6.326, 4.627, 10.434], [0.888, 8.255, 6.047], [6.811, 3.658, 6.478], [9.676, 7.736, 11.19], [2.467, 9.782, 11.472], [4.859, 0.7, 7.432], [10.432, 3.423, 9.003], [2.669, 7.185, 11.799], [6.505, 2.708, 12.591], [3.263, 0.778, 7.867], [5.853, 3.459, 9.371], [2.511, 4.671, 10.926], [3.914, 7.117, 8.913], [10.159, 9.804, 7.75], [6.106, 1.51, 11.612], [6.037, 6.415, 6.928], [4.265, 3.652, 8.894], [4.546, 5.51, 18.688], [6.08, 2.04, 10.06], [1.527, 3.552, 8.952], [2.887, 5.633, 12.185], [0.844, 1.93, 6.593], [7.196, 6.24, 8.086], [6.655, 10.052, 5.735], [10.175, 5.834, 5.606], [1.998, 1.759, 11.828], [9.528, 3.257, 10.232], [2.39, 1.992, 7.156], [0.607, 8.103, 10.465], [3.077, 0.749, 11.138], [7.415, 8.677, 6.13], [9.206, 9.112, 11.904], [9.929, 1.049, 12.313], [3.135, 0.938, 9.488], [9.21, 0.554, 8.262], [8.287, 7.394, 8.504], [0.682, 2.0, 12.807], [6.299, 2.237, 5.872], [8.869, 8.301, 5.485], [2.16, 8.355, 10.806], [10.222, 1.77, 7.793], [6.632, 6.602, 12.235], [7.304, 0.398, 11.703], [5.604, 5.844, 11.261], [7.6, 8.695, 7.772], [9.148, 0.413, 9.848], [2.43, 9.941, 7.396], [6.931, 6.359, 13.847], [10.109, 1.63, 16.88], [6.232, 0.214, 20.73], [6.237, 5.413, 20.751], [6.262, 8.991, 24.504], [6.346, 4.164, 19.071], [8.376, 8.11, 18.591], [2.763, 8.994, 24.505], [9.702, 2.709, 20.649], [3.127, 6.167, 16.321], [9.85, 9.374, 19.333], [9.798, 5.398, 20.824], [4.508, 6.589, 22.501], [2.454, 0.761, 16.652], [6.294, 7.903, 20.35], [4.506, 2.591, 24.077], [9.76, 6.552, 24.462], [1.01, 9.313, 22.692], [2.76, 3.739, 24.515], [8.086, 5.39, 18.864], [6.258, 1.298, 24.448], [4.651, 2.901, 18.749], [2.76, 10.428, 22.972], [1.002, 1.343, 22.492], [6.262, 10.429, 22.975], [4.506, 1.338, 22.492], [0.912, 2.916, 18.808], [9.761, 10.433, 22.978], [9.762, 8.996, 24.51], [2.734, 7.962, 20.735], [4.511, 9.311, 22.686], [8.01, 1.342, 22.496], [4.512, 7.845, 24.082], [0.996, 1.573, 20.393], [7.982, 1.535, 20.374], [1.008, 2.591, 24.082], [2.676, 4.074, 18.996], [6.255, 3.74, 24.505], [1.043, 6.759, 20.362], [8.016, 6.839, 20.317], [9.765, 4.125, 19.223], [8.013, 7.845, 24.083], [1.006, 8.171, 18.829], [6.258, 5.179, 22.981], [2.759, 5.18, 22.988], [4.495, 6.854, 20.313], [4.238, 8.192, 18.727], [1.011, 7.847, 24.087], [9.758, 1.3, 24.453], [6.324, 2.742, 20.564], [2.761, 0.188, 20.882], [4.201, 0.289, 18.788], [9.76, 5.182, 22.988], [8.013, 6.591, 22.5], [2.672, 9.382, 19.279], [9.757, 0.188, 20.906], [6.234, 0.833, 17.291], [8.011, 4.065, 22.695], [8.014, 9.314, 22.69], [0.986, 5.375, 18.83], [2.76, 6.552, 24.458], [8.272, 0.208, 18.862], [2.756, 1.298, 24.443], [1.009, 4.066, 22.7], [6.263, 6.549, 24.453], [4.24, 1.685, 17.043], [0.979, 0.147, 18.995], [4.506, 4.062, 22.69], [8.008, 2.593, 24.082], [9.758, 3.742, 24.514], [4.566, 1.541, 20.386], [8.057, 2.852, 18.608], [1.006, 6.594, 22.504], [8.951, 4.397, 12.103], [2.798, 3.238, 17.082], [7.762, 4.967, 13.889], [8.111, 1.131, 16.865], [1.121, 1.687, 14.375], [0.169, 3.502, 12.821], [2.778, 2.692, 20.484], [8.634, 7.79, 16.302], [6.191, 9.388, 18.678], [2.798, 5.423, 20.731], [1.238, 2.124, 16.212], [9.772, 7.926, 20.733], [0.19, 6.922, 15.685], [0.738, 4.124, 15.875], [7.647, 7.598, 14.496], [4.678, 2.175, 15.268], [8.532, 9.927, 16.29], [5.564, 5.949, 14.759], [6.064, 4.512, 16.914], [6.225, 7.485, 17.011], [6.224, 3.426, 14.616], [5.091, 6.1, 16.675], [1.508, 5.705, 15.4], [4.477, 5.289, 12.296]]}, "structure_after_r2SCAN": {"cell_angstrom": [10.5, 10.5, 30.0], "elements": "Si O O Si O O Si O O O O O O O O O O O Si Si O Si O O O O Si Si O O Si O O Si Si O Si O Si Si O O O O Si Si O O O O O O O Si Si O O O Si Si Si O O Si O O O Si O O O Si O O O O Hf O O O O Hf O O O O Hf O O O O O O Hf O Hf O O Hf O O O O Hf Hf Hf Hf Hf O Hf Hf Hf Hf O Hf Hf Hf O Hf O O O O Hf O Hf O O O O O O O O O O Hf O O Hf O Hf O O Tb O O Nb O O O Tb Tb O Nb O O O O O O O O O Tb Nb Nb O", "tags": "001001101000110110010000100110111011001001111000011011011100100101110101111211211112112222121222212212221121211121221122111221112212122211222112111111111111111111111111", "positions_angstrom": [[9.808, 4.388, 6.281], [6.827, 3.411, 8.075], [9.877, 6.413, 11.967], [0.954, 9.727, 6.728], [6.502, 7.398, 5.732], [4.986, 6.801, 10.112], [2.851, 4.42, 9.333], [2.878, 5.903, 8.637], [8.549, 7.514, 10.041], [0.759, 0.532, 5.743], [5.803, 4.938, 6.284], [9.678, 7.114, 7.736], [2.266, 5.218, 13.575], [4.608, 1.033, 11.8], [9.866, 4.404, 7.896], [3.041, 8.348, 9.424], [8.278, 1.747, 15.223], [4.779, 7.23, 7.57], [6.358, 0.833, 6.716], [8.89, 0.139, 11.467], [8.28, 4.0, 5.887], [10.03, 7.358, 6.173], [0.396, 3.266, 5.788], [7.738, 0.859, 7.615], [6.314, 4.605, 10.345], [0.888, 8.255, 6.047], [6.811, 3.658, 6.478], [9.717, 7.774, 11.178], [2.627, 9.768, 11.508], [4.859, 0.7, 7.432], [10.445, 3.411, 8.987], [2.609, 7.143, 11.794], [6.685, 2.818, 12.472], [3.263, 0.778, 7.867], [5.842, 3.426, 9.344], [2.512, 4.636, 10.898], [3.914, 7.117, 8.913], [10.159, 9.804, 7.75], [6.161, 1.573, 11.599], [6.037, 6.415, 6.928], [4.265, 3.652, 8.894], [4.927, 4.822, 18.496], [6.089, 2.008, 10.022], [1.534, 3.554, 8.903], [2.904, 5.593, 12.154], [0.844, 1.93, 6.593], [7.196, 6.24, 8.086], [6.655, 10.052, 5.735], [10.175, 5.834, 5.606], [1.985, 1.762, 11.699], [9.569, 3.243, 10.235], [2.39, 1.992, 7.156], [0.629, 8.241, 10.474], [3.138, 0.769, 11.135], [7.415, 8.677, 6.13], [9.173, 9.111, 11.904], [9.962, 1.023, 12.278], [3.19, 0.919, 9.484], [9.21, 0.554, 8.262], [8.287, 7.394, 8.504], [0.731, 1.948, 12.766], [6.299, 2.237, 5.872], [8.869, 8.301, 5.485], [2.195, 8.376, 10.828], [10.222, 1.77, 7.793], [6.793, 6.342, 12.175], [7.311, 0.419, 11.718], [5.639, 5.802, 11.203], [7.6, 8.695, 7.772], [9.137, 0.398, 9.843], [2.43, 9.941, 7.396], [6.99, 6.255, 13.821], [10.489, 1.093, 16.735], [6.702, -0.458, 20.396], [6.72, 4.747, 20.427], [6.738, 8.304, 24.163], [6.807, 3.521, 18.751], [8.822, 7.481, 18.29], [3.24, 8.306, 24.165], [10.184, 2.046, 20.249], [3.403, 5.697, 16.264], [10.315, 8.716, 18.986], [10.268, 4.727, 20.468], [4.985, 5.901, 22.161], [2.853, 0.25, 16.277], [6.726, 7.231, 20.004], [4.983, 1.903, 23.737], [10.237, 5.865, 24.122], [1.487, 8.626, 22.352], [3.237, 3.052, 24.174], [8.564, 4.731, 18.541], [6.734, 0.61, 24.108], [5.132, 2.223, 18.408], [3.237, 9.741, 22.632], [1.479, 0.655, 22.152], [6.739, 9.741, 22.635], [4.983, 0.65, 22.151], [1.439, 2.243, 18.453], [10.238, 9.745, 22.638], [10.238, 8.308, 24.17], [3.239, 7.312, 20.38], [4.988, 8.624, 22.346], [8.487, 0.654, 22.156], [4.989, 7.157, 23.742], [1.483, 0.892, 20.05], [8.443, 0.893, 20.054], [1.484, 1.903, 23.742], [3.179, 3.435, 18.718], [6.732, 3.052, 24.165], [1.5, 6.098, 20.043], [8.485, 6.182, 19.979], [10.247, 3.473, 18.839], [8.49, 7.157, 23.742], [1.47, 7.499, 18.518], [6.735, 4.492, 22.641], [3.236, 4.492, 22.647], [4.958, 6.186, 20.042], [4.65, 7.374, 18.229], [1.488, 7.159, 23.747], [10.235, 0.613, 24.112], [6.775, 2.075, 20.248], [3.24, -0.501, 20.529], [4.663, -0.421, 18.432], [10.237, 4.495, 22.648], [8.49, 5.903, 22.16], [3.139, 8.695, 18.909], [10.247, -0.478, 20.556], [6.67, 0.204, 16.948], [8.488, 3.377, 22.355], [8.491, 8.626, 22.349], [1.47, 4.719, 18.529], [3.237, 5.864, 24.118], [8.717, -0.424, 18.55], [3.233, 0.61, 24.103], [1.486, 3.379, 22.36], [6.74, 5.862, 24.112], [4.674, 1.073, 16.687], [1.479, -0.522, 18.641], [4.982, 3.374, 22.35], [8.485, 1.906, 23.742], [10.234, 3.054, 24.174], [5.04, 0.851, 20.046], [8.456, 2.205, 18.272], [1.483, 5.906, 22.164], [9.02, 4.439, 12.087], [3.277, 2.701, 16.764], [8.033, 5.004, 14.035], [8.548, 0.567, 16.581], [1.32, 1.479, 14.226], [0.188, 3.44, 12.871], [3.268, 2.014, 20.162], [8.899, 7.255, 15.96], [6.687, 8.775, 18.347], [3.236, 4.756, 20.455], [1.613, 1.66, 16.095], [10.233, 7.274, 20.398], [0.484, 6.465, 15.637], [0.996, 3.656, 15.934], [7.612, 7.606, 14.316], [5.228, 1.711, 15.01], [9.072, 9.39, 16.024], [5.664, 5.75, 14.691], [6.421, 4.176, 16.709], [6.729, 7.004, 16.812], [6.731, 3.141, 14.651], [5.359, 5.792, 16.651], [1.771, 5.239, 15.416], [4.497, 5.324, 12.228]]}, "notes_on_the_results": {"known_limit": "Where our DFT code holds a lanthanide's 4f shell in the core, it uses pslibrary's PAW files with an added f projector. That projector was set by agreement with VASP, so a repeat in VASP isn't wholly independent. "}, "run_times": ["melt and quench of 2 cells with the learned potential PET-MAD, 64 runs (168 atoms): 2,110 to 5,756 s each on 4 vCPUs (AMD EPYC, Intel Xeon).", "r²SCAN relaxation in our DFT code, 128 runs (168 atoms): 141 to 1,227 s each on 16 vCPUs (AMD EPYC, Intel Xeon).", "HSE06 single point in our DFT code, 4 runs (168 atoms): 643 to 1,823 s each on 16 vCPUs (AMD EPYC, Intel Xeon)."]}